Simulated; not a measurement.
{"material": "amorphous ZrSiO₄", "defect": "interstitial Li", "method": "These results are calculated by density functional theory, in the hybrid HSE06 unless a key names another functional. The film is modelled by 6 periodic cells, with no surface, which were chosen from 8 for a low energy, a wide gap and few dangling bonds. First the learned potential PET-MAD-S 1.6 quenched them from the melt at about 70 K/ps, with springs to keep hot anions from pairing. r²SCAN then aged each by keeping whichever of over 100 local disturbances lowered it, and r²SCAN+rVV10 relaxed it to zero stress. Plain r²SCAN then relaxed its atoms once more. Each site is a random hollow of a cell. The film only relaxes about the defect, and isn't melted or annealed with it, so an impurity that was there during growth may be bonded otherwise. The search can move the defect by a bond or more, and to another place at each charge. Our plane-wave PAW DFT code relaxed each charge at fixed volume and spin, first in r²SCAN (500 eV) from distorted starts and from the neighbouring charges' structures, and then in HSE06 (450 eV) from the best of those, at Γ. Spin–orbit coupling and zero-point motion are left out. Charged cells have Kumagai and Oba's correction, and vertical levels that of Gake et al., both in our own code, with the film's dielectric constants from perturbation theory in r²SCAN, at Γ in one to three of its cells.", "known_error": "In our tests, mostly on vacancies, H and main-group guests in oxides and nitrides, a site's thermodynamic level in HSE06 moved by 0.05 eV in VASP at the same structures (root mean square), by 0.2 in a cell four times as large, and by 0.2 with 60% more starts, which moved a mean of six sites by 0.1. Most hardly moved, and a few by 1 eV or more. Those starts moved HSE06's vertical levels by 0.4 eV, and formation energies in both HSE06 and r²SCAN by 0.2, apart from two sites in Si₃N₄. Where we compared them, HSE06's gaps of such cells lay from about 1.5 eV under measured ones (SiO₂ and AlN) to about 1 over (Nb₂O₅), so whether a level near an edge is in a real film's gap isn't settled.", "check_against_measurements": "In HSE06, eleven vertical levels in amorphous oxides were 0.9 eV from measured absorption, photoemission and detrapping energies (root mean square), which misses our bar of 0.6, though an absorption also has the attraction that these leave out. The error in a change was 1.2 eV, against 2.1 for predicting none. HSE06's thermodynamic levels in two silicate glasses failed against redox potentials in melts: under 80% of pairs were in order, and changes were worse than predicting none. A melt compensates each charge and these cells don't, and the errors follow the defect's charge, by about 1 eV for each unit.", "definitions": "A level is the Fermi level at which two relaxed charges are equal in energy, whatever barrier lies between them. A vertical level keeps the atoms of its first charge, and has no attraction between electron and hole. Each method's edges are its own highest filled and lowest empty levels of the same cell with nothing added. They can be tail states, and they and the film's own traps can lie on the miscoordinated atoms that a fast quench leaves. U is the level at which a charge gains an electron less that at which it loses one. It is given only at sites where every carrier is on or beside the defect, and the spin on the Li changes in both steps with no bond between anions made or broken, so its mean needn't be the difference of the mean levels. A carrier counts as spread if under about half of it lies in a sphere of 15 atoms' volume. So small a cell can't hold a shallow, hydrogen-like state. A state with no unpaired electron is spin-restricted. Each method has its own state of each charge, which is the lowest that it found, except that one with a spread carrier has to be 0.7 eV lower to count, and one with a carrier trapped elsewhere 0.5 eV. Charges that weren't tried can be lower, as the film itself can trap further carriers. A bond is any contact within 0.45 Å of the covalent radii's sum that no third atom bridges at over 80°. Formation energies have the Fermi level at the method's own valence edge, and exchange atoms with bcc Li. They leave out what the glass itself gained, where undoing the defect shows a gain. If the Li held all the change, its formal valence would be the charge. An atom's spin or share is that in its Voronoi cell.", "charges_tried": ["+1", "0"], "site": "4 of 6", "place_angstrom": [6.71, 6.19, 8.39], "the_host_cells_atoms_by_number_of_bonds_in_r2scan": {"O": {"2": 33, "3": 35, "4": 4}, "Si": {"4": 17, "5": 1}, "Zr": {"6": 12, "7": 6}}, "structure_before_relaxing_made_from_the_r2scan_host": {"lattice_angstrom": [[10.846, 0.21, 0.172], [0.213, 11.21, -0.001], [0.174, 0.002, 11.579]], "positions_angstrom": {"O1": [8.57, 2.97, 5.72], "O2": [5.64, 5.41, 5.76], "O3": [2.3, 5.78, 4.35], "O4": [2.47, 7.05, 11.01], "O5": [10.62, 5.9, 10.34], "O6": [0.46, 8.0, 5.78], "O7": [3.17, 10.49, 6.96], "O8": [10.67, 8.79, 9.89], "O9": [7.76, 0.84, 7.7], "O10": [6.37, 3.26, 7.26], "O11": [8.54, 9.72, 11.1], "O12": [6.51, 10.5, 3.13], "O13": [4.88, 1.15, 6.89], "O14": [5.99, 8.44, 1.15], "O15": [8.59, 6.03, 6.88], "O16": [7.96, 0.76, 4.34], "O17": [9.35, 3.87, 8.25], "O18": [7.89, 5.31, 4.38], "O19": [8.63, 9.18, 2.43], "O20": [5.11, 4.96, 3.17], "O21": [10.16, 7.31, 1.25], "O22": [7.58, 3.14, 3.2], "O23": [6.12, 10.3, 8.49], "O24": [3.49, 7.21, 6.15], "O25": [8.72, 9.7, 8.37], "O26": [3.63, 1.15, 0.22], "O27": [5.93, 10.76, 11.04], "O28": [5.2, 2.65, 4.39], "O29": [7.35, 4.81, 9.73], "O30": [5.32, 3.8, 11.09], "O31": [1.43, 4.14, 6.66], "O32": [4.11, 11.25, 4.72], "O33": [5.93, 7.72, 7.25], "O34": [2.47, 8.64, 8.59], "O35": [10.5, 1.64, 6.96], "O36": [5.76, 6.27, 11.53], "O37": [3.07, 11.15, 2.49], "O38": [9.95, 3.52, 11.6], "O39": [9.89, 1.64, 9.59], "O40": [2.86, 3.35, 3.25], "O41": [3.73, 10.82, 9.44], "O42": [1.37, 2.34, 8.55], "O43": [0.93, -0.23, 8.57], "O44": [7.2, 9.99, 6.17], "O45": [10.65, 5.83, 5.38], "O46": [9.45, 0.94, 0.59], "O47": [3.59, 8.78, 3.79], "O48": [9.92, 4.56, 2.79], "O49": [2.41, 6.13, 8.23], "O50": [8.32, 7.53, 9.67], "O51": [2.47, 1.77, 6.2], "O52": [6.78, 0.91, 1.2], "O53": [3.73, 3.32, 7.87], "O54": [5.7, 1.97, 9.26], "O55": [10.0, 10.4, 5.1], "O56": [10.48, 0.89, 3.0], "O57": [1.19, 0.58, 0.6], "O58": [5.08, 2.56, 1.94], "O59": [4.05, 6.93, 2.04], "O60": [4.88, 8.51, 9.91], "O61": [4.96, 5.71, 9.15], "O62": [3.18, 9.71, 0.42], "O63": [10.66, 6.79, 7.75], "O64": [10.86, 9.95, 1.33], "O65": [8.8, 7.97, 5.36], "O66": [7.84, 5.43, 1.69], "O67": [6.12, 7.45, 3.95], "O68": [1.23, 4.86, 1.47], "O69": [7.8, 2.2, 10.7], "O70": [1.63, 10.22, 4.55], "O71": [11.0, 8.53, 3.45], "O72": [11.0, 3.1, 4.73], "Si73": [10.66, 0.35, 1.49], "Si74": [2.9, 11.24, 0.87], "Si75": [9.88, 7.08, 6.23], "Si76": [3.12, 10.29, 3.84], "Si77": [0.23, 1.2, 8.3], "Si78": [0.4, 9.18, 4.62], "Si79": [2.58, 10.24, 8.44], "Si80": [9.07, 8.97, 9.78], "Si81": [10.16, 8.69, 2.05], "Si82": [5.18, 10.12, 9.76], "Si83": [7.49, 10.5, 7.68], "Si84": [3.55, 0.56, 6.19], "Si85": [9.39, 2.11, 11.12], "Si86": [8.33, 4.58, 2.99], "Si87": [2.26, 2.92, 7.33], "Si88": [5.08, 2.43, 7.86], "Si89": [4.44, 3.47, 3.1], "Si90": [5.85, 5.13, 10.37], "Zr91": [9.0, 5.82, 9.06], "Zr92": [6.68, 3.81, 5.23], "Zr93": [5.59, 1.87, 11.45], "Zr94": [1.73, 6.25, 6.35], "Zr95": [6.93, 6.95, 5.8], "Zr96": [4.05, 6.89, 4.14], "Zr97": [7.11, 10.05, 0.98], "Zr98": [1.15, 4.36, 3.39], "Zr99": [10.35, 5.33, 0.81], "Zr100": [8.01, 9.9, 4.4], "Zr101": [7.82, 2.53, 8.68], "Zr102": [4.26, 7.27, 8.21], "Zr103": [1.16, 7.15, 9.56], "Zr104": [3.88, 7.88, 0.24], "Zr105": [9.87, 1.35, 4.86], "Zr106": [10.11, 4.05, 6.37], "Zr107": [6.4, 1.32, 3.09], "Zr108": [6.13, 6.57, 1.91], "Li109": [6.71, 6.19, 8.39]}}, "gap_in_hse06_ev": 5.34, "gap_in_r2scan_ev": 4.04, "levels": [{"charges": "+1/0", "above_valence_edge_in_hse06_ev": 4.52, "below_conduction_edge_in_hse06_ev": 0.82, "above_valence_edge_in_r2scan_ev": 3.55, "notes_on_hse06": ["Here a carrier lies mainly on the film's atoms beyond the defect's first neighbours at charge 0, in a trap that the film has anyway or that the defect made."]}], "states_in_hse06": [{"charge": "+1", "unpaired_electrons": 0, "lowest_of_the_charges_tried_at_fermi_levels": "below 4.52 eV", "formation_energy_in_r2scan_ev": -4.69, "correction_included_in_hse06_ev": 0.22, "bonds_of_the_added_Li": "O at 1.85, O at 1.91, O at 2.00, O at 2.08 Å", "unpaired_electrons_tried_in_either_method": [0], "starts": {"HSE06": 1, "r²SCAN": 9}, "largest_force_ev_per_angstrom": 0.035, "relaxed_positions_of_atoms_that_moved_over_0.15_angstrom": {"O3": [2.17, 5.76, 4.29], "O15": [8.44, 6.29, 7.03], "O33": [5.79, 7.78, 7.16], "O45": [10.53, 5.78, 5.55], "Zr96": [3.91, 6.89, 4.07], "Zr106": [10.22, 3.9, 6.38], "Li109": [6.65, 7.76, 10.68]}}, {"charge": "0", "unpaired_electrons": 1, "carriers": "some trapped elsewhere in the film", "lowest_of_the_charges_tried_at_fermi_levels": "above 4.52 eV", "formation_energy_in_r2scan_ev": -1.14, "bonds_of_the_added_Li": "O at 1.88, O at 1.88, O at 2.02, O at 2.11 Å", "atoms_with_most_spin": [{"atom": "Zr96", "spin": 0.34, "from_the_added_atom_angstrom": 5.6, "bonds": "O at 1.98, O at 2.12, O at 2.13, O at 2.18, O at 2.26, O at 2.34, O at 2.83 Å"}, {"atom": "Zr108", "spin": 0.33, "from_the_added_atom_angstrom": 3.2, "bonds": "O at 2.08, O at 2.10, O at 2.11, O at 2.17, O at 2.20, O at 2.29 Å"}], "unpaired_electrons_tried_in_either_method": [1], "starts": {"HSE06": 3, "r²SCAN": 16}, "largest_force_ev_per_angstrom": 0.047, "relaxed_positions_of_atoms_that_moved_over_0.15_angstrom": {"Li109": [6.71, 7.8, 10.68]}}]}